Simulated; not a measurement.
{"formula": "ZrMnPt2", "space_group": "I-4m2", "property": "magnetic moments under pressure", "method": {"name": "r²SCAN, from cells of slightly less and more volume with the shape and atoms relaxed, at 0 K", "program": "dft", "known_error": "In our tests of r²SCAN on three strongly magnetic metals, the net moment's fall with pressure was within 12% of the measured one in two of them, but three times too small in YFe₂, and in 29 crystals whose d ln m/d ln V was 1 or more, another meta-GGA found no magnetic order in half, and typically differed by a factor of two in the rest."}, "notes": ["The values leave out spin–orbit coupling.", "The remaining notes are on the crystal's structure and ground state.", "r²SCAN can give a metal moments that are too large, or that the real one lacks, and can choose the wrong order."], "values": {"log_moment_slope_with_log_volume": 0.5, "hydrostatic_bulk_modulus_GPa": 181}, "structure": {"cell": {"a": 3.928, "c": 8.484}, "sites": [["Zr", "2a", 0, 0, 0], ["Mn", "2c", 0, 0.5, 0.25], ["Pt", "2b", 0, 0, 0.5], ["Pt", "2d", 0, 0.5, 0.75]], "relaxed_in": "r²SCAN", "starting_structure": "a calculated one from the Alexandria database"}, "ground_state": {"method": "r²SCAN", "program": "dft", "energy_above_hull_meV_per_atom": 70, "magnetic_order": "ferromagnetic"}, "notes_on_the_results": {"notes": ["With 2% less and more volume (steps of 0.02 in ln V), and the shape and atoms relaxed, in the same magnetic order, the pressure changes by +3.80 and −3.46 GPa, which is a bulk modulus of 181 GPa. Each 1% of volume changes a by 0.27% and c by 0.47%.", "The integral of the spin density's size, which is 1.21 μB per atom, changes by −1.00% when squeezed and by +0.98% when stretched, so d ln m/d ln V is 0.50. The net moment changes by −0.026 and +0.023 μB per formula unit."]}, "run_times": {"this_property": ["r²SCAN relaxation in a fixed cell, 7 runs (4 atoms, 3,200 k-points, spin-polarised, 1 step): 20 to 25 s each on 16 vCPUs (Intel Xeon), summing to 2.5 min."]}}